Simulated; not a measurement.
{"formula": "MgMnV(PO4)2F2", "space_group": "P1", "property": "effective masses", "method": {"name": "r²SCAN+U without spin–orbit coupling or phonons, as the bare bands' conductivity masses, averaged over each edge's carriers at 300 K", "program": "The DFT code and BoltzTraP2 26.3.1"}, "notes": ["A carrier's mass is the harmonic mean over directions.", "The distance to the next band is the least at one k-point, among the states within 0.1 eV of the edge.", "The moments are held in their order, which a real crystal may have lost at 300 K. Another order, even of nearly the same energy, can halve or double a heavy mass.", "Values are capped at 50 mₑ. A heavier mass is only rough, and the interpolation's noise can make it far too light.", "These masses can depend strongly on the U, and with the same U two codes differed by a quarter in one of our tests. Real carriers in such a crystal may hop as small polarons, which are left out.", "The remaining notes are on the crystal's structure and ground state.", "In our tests on oxides, the gap in r²SCAN with a U missed measured ones by 0.5 eV on average, and was about as often too wide as too narrow.", "r²SCAN+U can choose the wrong magnetic order, or give one to a crystal that really has none."], "caution": "Some of these results are doubtful; see the notes after them.", "values": {"electron_mass_mₑ": 47, "electron_masses_by_direction_mₑ": {"at 12° from [10−1]": 18, "at 15° from [1−11]": "over 50", "at 18° from the normal to the ac plane": "over 50"}, "electron_density_of_states_mass_mₑ": 21, "effective_density_of_conduction_states_at_300_K_per_cm3": 2.5e+21, "distance_to_the_next_conduction_band_of_its_spin_eV": 0.08, "hole_mass_mₑ": 4.4, "hole_masses_by_direction_mₑ": {"along b": 1.7, "at 8° from [10−1]": 13, "at 27° from the normal to the bc plane": "over 50"}, "hole_density_of_states_mass_mₑ": 6.4, "effective_density_of_valence_states_at_300_K_per_cm3": 4.1e+20, "distance_to_the_next_valence_band_of_its_spin_eV": 0.83}, "structure": {"cell": {"a": 5.265, "b": 5.277, "c": 7.464, "alpha": 105.65, "beta": 109.98, "gamma": 97.18}, "sites": [["Mg", "1a", 0, 0, 0], ["Mn", "1a", 0.411, 0.0818, 0.7997], ["V", "1a", -0.0662, 0.5943, 0.3315], ["P", "1a", 0.3063, 0.6287, 0.0582], ["P", "1a", 0.5715, 0.5413, 0.5961], ["O", "1a", 0.1118, 0.7366, 0.1668], ["O", "1a", 0.2737, 0.4823, 0.4372], ["O", "1a", 0.2501, 0.7733, 0.9007], ["O", "1a", 0.2192, 0.3184, 0.9714], ["O", "1a", 0.6019, 0.3645, 0.7243], ["O", "1a", 0.68, 0.8409, 0.7302], ["O", "1a", 0.6146, 0.7227, 0.1986], ["O", "1a", 0.7584, 0.4771, 0.4705], ["F", "1a", 0.078, -0.0619, 0.5223], ["F", "1a", 0.7995, 0.2394, 0.112]], "relaxed_in": "r²SCAN+U (U = 1.7 eV on Mn and 1 eV on V)", "starting_structure": "a calculated one from the Materials Project"}, "ground_state": {"method": "r²SCAN+U", "program": "dft", "energy_above_hull_meV_per_atom": 61, "magnetic_order": "antiferromagnetic"}, "notes_on_the_results": {"notes": ["Electrons: 18.1 mₑ at 12° from [10−1], 200 at 15° from [1−11] and 300 at 18° from the normal to the ac plane, with a harmonic mean of 47.1. Their density-of-states mass, with all bands and valleys, is 21.4 mₑ. At the edge's own wavevector, the next band of its spin lies 0.19 eV higher. Among the states within 0.1 eV of the edge, that vertical distance falls to about 0.08 eV.", "Holes: 1.66 mₑ along b, 13.4 at 8° from [10−1] and 830 at 27° from the normal to the bc plane, with a harmonic mean of 4.42. Their density-of-states mass, with all bands and valleys, is 6.41 mₑ. At the edge's own wavevector, the next band of its spin lies 1.03 eV lower. Among the states within 0.1 eV of the edge, that vertical distance falls to about 0.83 eV.", "The gap of these bands, 0.56 eV, is well under HSE06's, 1.64, but HSE06 can overstate the gaps of such compounds, so either may be the nearer.", "The real crystal may be a metal, without these band edges.", "The magnetic cell is twice as large as the crystal's primitive cell. That folds the bands, so the next band can be the same one, brought from another wavevector.", "The remaining notes are on the crystal's structure and ground state.", "The crystal's relaxation moved far from the starting structure.", "Another structure of this formula, one from the Materials Project in space group P-1, lies 6 meV per atom below the crystal."], "on_the_method": {"known_error": "We have no test on magnets or on bands as narrow as its electrons' and holes', whose masses depend strongly on the functional and the U, and whose real carriers often hop as small polarons."}}, "run_times": {"this_property": ["r²SCAN+U single point with band energies, 4 runs (30 atoms, 135 k-points, spin-polarised): from 1.9 min (bands at 306 k-points) to 3.7 min (bands at 320 k-points) on 16 vCPUs, summing to 10 min.", "BoltzTraP2, band interpolation and Boltzmann transport (30 atoms, 6 bands, 348 irreducible k-points): 4 s on 4 vCPUs (AMD EPYC).", "Together these used 2.7 vCPU-hours."]}}